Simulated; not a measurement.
{"formula": "Mg2ZnO3", "space_group": "P-3m1", "property": "point defect", "of": {"defect": "F on O's site", "site": ["O", "2d", "1/3", "2/3", 0.8283]}, "method": {"name": "r²SCAN supercell at one k-point, searched from several starting structures in PBEsol, corrected for its size, and set against HSE06's band edges", "program": "VASP 6.6.1, with our DFT code for the band edges and the permittivity, and pydefect 0.10.1 for the correction", "known_error": "Twenty donors' levels were 0.15 eV from measured ones on average, but the seven deeper than 0.1 eV were 0.4 off and the worst 1.4; formation energies were 0.5 eV off for Schottky and Frenkel pairs, nearly all in halides, and a like calculation of neutral oxygen vacancies was 0.8 eV off."}, "notes": ["The remaining notes are on the crystal's structure and ground state.", "The gap in r²SCAN is typically 20 to 30% too narrow, by our tests."], "caution": "Some of these results are doubtful; see the notes after them.", "values": {"host_band_gap_eV": 4.97, "stable_charges": [1, 0], "further_charges_may_be_stable": true, "transition_levels": [{"charges": "+1/0", "above_valence_band_eV": null, "below_conduction_band_eV": null}], "formation_energy_with_fermi_level_at_valence_band_top_eV": {"+1": -2.42, "0": null}, "formation_energy_with_fermi_level_in_mid_gap_eV": 0.06, "growth_for_these_energies": {"favours_the_defect": "most", "chemical_potentials_from_elements_at_0_K_eV": {"F": -4.42, "O": -3.27}, "in_equilibrium_with": ["the phases into which the crystal would decompose, in its place", "elemental Zn", "solid MgO from the Materials Project", "solid ZnO from the Materials Project", "solid MgF₂ from the Materials Project"]}}, "structure": {"cell": {"a": 2.991, "c": 7.307}, "sites": [["Mg", "2d", "1/3", "2/3", 0.3341], ["Zn", "1a", 0, 0, 0], ["O", "1b", 0, 0, 0.5], ["O", "2d", "1/3", "2/3", 0.8283]], "relaxed_in": "r²SCAN", "starting_structure": "a calculated one from the Materials Project"}, "ground_state": {"method": "r²SCAN", "program": "our DFT code", "energy_above_hull_meV_per_atom": 34, "magnetic_order": "none"}, "notes_on_the_results": {"notes": ["Charges from +1 to −1 were calculated, in a supercell of 96 atoms whose images lie 10.4 Å apart. There, at one mean-value k-point, away from Γ, VASP relaxed ten defect structures with PBEsol, and then, with r²SCAN, the best at each charge that the defect held. A relaxation stops, often at its first step in the second functional, once it is predicted to gain under 4 meV more in the first or 8 meV in the second, and that gain is counted. One that runs out of steps may have up to 50 meV left. The size correction (after Kumagai and Oba) uses a static permittivity of 12.3 to 14.2 by axis. Of two sites it is on the one that is lowest at a charge of +1, by 0.17 eV in PBEsol. Its other charges were started only there, and on another site its levels may differ.", "Aligned by the mean electrostatic potential, HSE06's valence-band top lies 0.92 eV below r²SCAN's, and its conduction-band bottom 0.17 eV above r²SCAN's, whose gap is 3.88 eV with the supercell's settings. Unless it is said below, a deep level stays put while those edges move, so its depth changes by that edge's shift.", "The level (+1/0) isn't settled: at a charge of 0, the search for a trapped electron found only one that has at most a quarter of its orbital on any one atom, and whose depth this method can't give. Whatever that state's energy, the charges +1 and −1 cross 4.95 eV above the valence-band top and 0.02 eV below the conduction-band bottom, so the donor level is at least that deep.", "At a charge of +1, it has 3 Mg at 2.09 Å and 3 Zn at 2.38 Å, where O had 3 Mg at 2.10 Å and 3 Zn at 2.13 Å. At a charge of −1, it has 3 Mg at 1.91 Å, where O had 3 Mg at 2.10 Å and 3 Zn at 2.13 Å (of which 3 Zn are now 2.54 Å away), and lies 0.7 Å off the site.", "These energies put the crystal 34 meV per atom above its competing phases of other formulas, so it is taken as level with them, which narrows the chemical potentials' range or fixes them.", "At a charge of −1 the extra electrons spread widely from each of the search's usual starting structures that settled in PBEsol, whose conduction band lies too low. So three distorted starting structures were relaxed again at a k-point where that band lies 0.61 eV higher. The lowest structure that kept those electrons localised was relaxed in r²SCAN at the usual k-point, and kept them there too.", "These further numbers aren't settled. At a charge of 0 the search for a trapped electron found one that is bound by 0.30 eV, but only 14% of it lies on its leading atom. The distortion that traps the electron costs 1.37 eV, so that its light would peak at 3.31 eV.", "Whether a charge more negative than 0 is stable isn't known, since that turns on an energy that this method can't give.", "These numbers aren't settled, and are only for information. With the Fermi level at the valence-band top, the formation energy came out at 2.52 eV or less at a charge of 0 and 7.48 eV at −1. A bound isn't a run's energy, but that of the next charge with a weakly bound carrier added.", "F₂ and O₂ are taken as no richer than at 1000 K and 1 bar, and all else is at 0 K. With the Fermi level less than 2.42 eV above the valence-band top its energy is below zero, so it would form until it had pushed the Fermi level back.", "Only the nearest neighbours are listed, so longer bonds may be left out. HSE06 often makes so wide a gap too narrow, by a few tenths of an eV or, in the widest, by over 2 eV, so levels may lie further from one edge or both than is given, and one just inside the true gap may be missed. The edges' error also passes into the formation energies of charged states, and of those with a shallow or localised carrier.", "The remaining notes are on the crystal's structure and ground state.", "Learned potentials relaxed some other structures of this formula and put them higher, and DFT didn't calculate them, so one may still be lower."]}, "run_times": {"this_property": ["Our DFT code, r²SCAN single point (6 atoms, 243 k-points): 3 s on 4 vCPUs (AMD EPYC 9R45).", "Our DFT code, HSE06 single point with band energies (6 atoms, 147 k-points, bands at 3 k-points): 15 s on 16 vCPUs (AMD EPYC).", "Our DFT code, r²SCAN single point with band energies (6 atoms, 400 k-points, bands at 4 k-points): 3 s on 4 vCPUs (AMD EPYC 9R45).", "Our DFT code, r²SCAN DFPT Γ-point phonons, permittivity and Born charges with their ground state (6 atoms, 243 k-points, further k-points of its own for the field's response): 12 s on 4 vCPUs (AMD EPYC 9R45).", "pydefect, finite-size charge corrections, 13 runs: 2 to 3 s each on 4 vCPUs (AMD EPYC), summing to 28 s.", "Its runs, timed or not, include those on the perfect crystal, and any on an element, but not those behind its hull of competing phases."]}}